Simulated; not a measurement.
{"formula": "Ta0.222Mo0.778Si2", "space_group": "P6_222", "property": "random alloy", "of": {"alloy": "Ta1-xMoxSi2", "x": 0.778}, "method": {"name": "r²SCAN on a special quasirandom cell of 54 atoms, at 0 K and without the entropy of mixing", "program": "The DFT code, and icet 4.0 for the arrangement", "known_error": "We have no test on such alloys, and in our tests on six alloys of two metals, the mixing energy missed the measured or fitted one by 17 meV per atom on average, and by 48 in Cu–Au."}, "notes": ["Ta and Mo differ by an odd number of valence electrons. The cell has no spin and no defect to compensate that, where a real alloy may trap or compensate its carriers.", "Neither end member was found to have moments, and the cell was calculated without spin.", "The cell holds only 4 Ta atoms, so it is a rough stand-in for a random alloy.", "The distances are means over each shared site's 10 nearest atoms.", "The formation energy is relative to bcc Mo, bcc Ta and diamond Si.", "Our list of phases has no other structure of this formula, so none was compared."], "caution": "Some of these results are doubtful; see the notes after them.", "values": {"mixing_energy_meV_per_atom": 12.6, "interaction_parameter_eV_per_shared_site": 0.22, "formation_energy_eV_per_atom": -0.432, "density_g_per_cm3": 6.99, "volume_Å3_per_atom": 13.54, "volume_above_vegards_law_percent": 0.0, "mean_nearest_neighbour_distances_Å": {"Ta–Si": 2.64, "Mo–Si": 2.63}}, "structure": {"cell": {"a": 4.637, "c": 6.545}, "sites": [[{"Ta": 0.222, "Mo": 0.778}, "3c", 0.5, 0, 0], ["Si", "6i", 0.1626, 0.3252, 0]], "relaxed_in": "r²SCAN", "starting_structure": "one between the relaxed TaSi2 and MoSi2, both begun in the structure of TaSi2, which is a calculated one from the Materials Project"}, "ground_state": {"method": "r²SCAN", "program": "dft", "energy_above_hull_meV_per_atom": 36}, "notes_on_the_results": {"notes": ["The cell has no gap in r²SCAN, so HSE06 wasn't run.", "Among measured and predicted phases the hull is of MoSi2 (I4/mmm) and TaSi2 (P6_422), and lies 23 meV per atom below the end members in this structure, from which the mixing energy is taken.", "The mixing energy takes the end members on the cell's own k-points, and would be 12.7 meV per atom with them on their usual meshes. In our tests on small cells of metals, the k-points left errors of up to 4 meV per atom in the mixing energy.", "The structure is the supercell's average, in TaSi2's symmetry, and the atoms lie up to 0.04 Å from its sites. A learned potential took the relaxation's first steps, and DFT finished it."]}, "run_times": {"this_property": ["r²SCAN single point, 9 runs (9 atoms): from 5 s (384 k-points, light settings) to 29 s (100 k-points, spin-polarised) on 4 vCPUs, summing to 2.4 min.", "r²SCAN single point (54 atoms, 108 k-points): 2.5 min on 16 vCPUs (Intel Xeon).", "r²SCAN relaxation, 2 runs (9 atoms, 5 steps): 24 s (384 k-points) and 36 s (245 k-points) on 4 vCPUs (AMD EPYC).", "r²SCAN relaxation (54 atoms, 60 k-points, 6 steps): 10 min on 16 vCPUs (Intel Xeon).", "r²SCAN single point with band energies, 3 runs (9 atoms): from 7 s (245 k-points, bands at 11 k-points) to 22 s (384 k-points, bands at 152 k-points) on 4 vCPUs, summing to 46 s.", "r²SCAN single point with density of states (9 atoms, 180 k-points, 1,440-point k-mesh for the density of states): 8 s on 4 vCPUs (AMD EPYC).", "r²SCAN+SOC single point with density of states (9 atoms, 180 k-points, 1,440-point k-mesh for the density of states): 19 s on 16 vCPUs (AMD EPYC).", "The learned potential PET-MAD, first guess at the structure, which DFT may not use (9 atoms): 12 s on 4 vCPUs (AMD EPYC).", "The learned potential PET-MAD, relaxations of the shaken end members, with the choice of their supercell (54 atoms): 45 s on 4 vCPUs (AMD EPYC).", "icet and the learned potential PET-MAD, search for a special quasirandom structure, and its relaxation to start DFT from (54 atoms): 35 s on 4 vCPUs (AMD EPYC).", "Together these used 3.8 vCPU-hours.", "Of these, the runs added for a random alloy's supercell used 3.7 vCPU-hours.", "Its runs, timed or not, include those on its pure end members."]}}